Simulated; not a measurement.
{"formula": "RuOF3", "space_group": "P2_12_12_1", "property": "electric field gradients and quadrupole couplings", "method": {"name": "r²SCAN", "program": "dft", "known_error": "In our tests on 74 crystals, none a known magnet or with a U, 83 quadrupole couplings lay typically 10% from the measured ones, but small ones can be far off, and in four salts with nearly degenerate d orbitals Fe's Mössbauer splittings were mostly 1.6 to 3 times too large."}, "notes": ["The gradients are for atoms at rest. Vzz is the tensor's principal value of largest size. A coupling is the size of eQVzz/h, for the isotope's tabulated quadrupole moment Q (Stone, IAEA, INDC(NDS)-0833, 2021). A site's number counts its element's sites in the structure's order.", "The gradients are those of the magnetic state, whose order, uneven filling of the orbitals or slight distortion can give a site a gradient or an asymmetry that the structure's symmetry forbids. Where it makes a site's atoms differ, the largest is given. An NQR line leaves out the hyperfine field of that order, which would split it.", "The remaining notes are on the crystal's structure and ground state.", "r²SCAN can choose the wrong magnetic order, or give one to a crystal that really has none."], "caution": "Some of these results are doubtful; see the notes after them.", "values": {"sites": {"Ru": {"Vzz_1e21_V_per_m2": -9.63, "asymmetry": 0.79, "isotope": "101Ru", "quadrupole_coupling_size_MHz": 107, "highest_NQR_line_MHz": 29.3}, "O": {"Vzz_1e21_V_per_m2": -7.71, "asymmetry": 0.86, "Vzz_axis": "at 88° to its shortest bond (to Ru)", "isotope": "17O", "quadrupole_coupling_size_MHz": 4.77, "highest_NQR_line_MHz": 1.29}, "F1": {"Vzz_1e21_V_per_m2": 19.7, "asymmetry": 0.04}, "F2": {"Vzz_1e21_V_per_m2": 16.5, "asymmetry": 0.3}, "F3": {"Vzz_1e21_V_per_m2": 15.3, "asymmetry": 0.14}}}, "structure": {"cell": {"a": 4.95, "b": 5.409, "c": 8.999}, "sites": [["Ru", "4a", 0.1444, 0.1319, 0.1419], ["O", "4a", 0.0161, 0.4042, 0.2432], ["F", "4a", 0.0351, 0.8699, 0.7439], ["F", "4a", 0.18, 0.6361, 0.4956], ["F", "4a", 0.2221, 0.1111, 0.5179]], "relaxed_in": "r²SCAN", "starting_structure": "a guess, made by putting other elements into another crystal's structure, and relaxing or resizing it with learned potentials"}, "ground_state": {"method": "r²SCAN", "program": "dft", "energy_above_hull_meV_per_atom": 0, "magnetic_order": "antiferromagnetic"}, "notes_on_the_results": {"notes": ["By Löwdin's projections, O's p orbital along the axis of Vzz holds 1.66 electrons, and the two across it 1.50 each on average. These counts move charge from anions to cations, so they compare only between sites with like neighbours, and to about 0.03 electron. In our tests an imbalance of under 0.2 electron followed the gradient poorly.", "Where the asymmetry is near 1, Vzz's sign and axis say little.", "The remaining notes are on the crystal's structure and ground state.", "Without a U, the gap in r²SCAN of a compound with moments on an open d shell can be several times too narrow.", "The ground state leaves out spin–orbit coupling, which is strong on Ru, and can change or remove the moments, and with them the order and any gap."]}, "run_times": {"this_property": ["r²SCAN single point with electric field gradients (20 atoms, 150 k-points, spin-polarised): 55 s on 16 vCPUs (AMD EPYC).", "r²SCAN single point (20 atoms, 150 k-points, spin-polarised): 71 s on 16 vCPUs (AMD EPYC).", "Together these used 34 vCPU-minutes."]}}